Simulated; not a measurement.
{"title": "ClF₃ breaking its Cl–F bond, on bare GaAs(110)", "sort": "an etchant's dissociation", "process": "chemical etching, by neutral molecules or atoms in a vacuum, with no ions, light or solvent", "equation": "the surface + ClF₃(g) → ClF (on 1 As) + 2 F (each on 1 Ga)", "notation": "A star marks an atom that is bound to the rest of the solid, a dot a dangling bond, and (g) one molecule or atom in the gas.", "surface": "bare GaAs(110).", "molecules": ["ClF₃, chlorine trifluoride"], "series": [{"series": "A molecule breaks one of its bonds on a bare surface (the surface: bare GaAs(110))", "what_changes": "the etchant", "here": "ClF₃"}, {"series": "A molecule breaks one of its bonds on a bare surface (the etchant: ClF₃)", "what_changes": "the surface and its site", "here": "bare GaAs(110)"}], "method": {"slab": "The slab was cut from the bulk crystal, with 5 atomic layers and a bare, relaxed back. The lowest 2 are held. For this record DFT relaxed all but the 24 held atoms of the slab's 60 (Ga₃₀As₃₀), in a periodic cell of 11.98 by 11.30 Å at 90° (1.35 nm²) that is 25 Å high. The cell's sides and the held atoms' places were set beforehand, with our DFT code, another plane-wave PAW code.", "dft": "Plane-wave PAW DFT in VASP 6.6.1, with a cutoff of 500 eV, a 2×2 mesh of k-points shifted from Γ by 0.5 and 0.5 of a step, Gaussian smearing of 0.01 eV and a dipole correction. Each gas is one molecule in a box, at the same cutoff. The PAW datasets are VASP's As_GW, As_d, Cl_h, F_GW_new and Ga_d, whose projectors are applied in real space on slabs. Of an element's two, the one with the d shell as valence is for its atoms in the bonds that the search named, those that leave, those bound to N, O or F before the step, and a gas's. Structures were converged on r²SCAN+rVV10's own forces, to 0.045 eV/Å unless a doubt says otherwise, by our optimiser, in which a learned potential only chooses the next point. Each energy is then a single point from a fresh start, with its total moment held at a whole number. Where a closed shell on a slab had orbitals that polarise easily, or a narrow gap, a start with opposed moments was tried too, and a triplet if that won, if the gap was narrow or, in r²SCAN+rVV10, if one atom had filled and empty levels close together. A molecule with a small gap was tried at other total moments. Other methods began from r²SCAN+rVV10's moments, and on a slab kept an open shell's total. The lowest state is given, and that search can miss a lower one. The values in HSE06-D3(BJ), rev-vdW-DF2 and RPBE are such single points on r²SCAN+rVV10's structures, and not those methods' own minima or saddles. RPBE has no dispersion term, so can put a state that dispersion binds, as it does a large adsorbed molecule, far too high. Short launches in RPBE start each run, seed its spins, and print the charges of r²SCAN+rVV10's orbitals, which they then hold still. Their energies and forces, of which VASP can warn, aren't used. HSE06's exact exchange is on VASP's coarser grid (PRECFOCK = Fast), which by an estimate puts about 1% of such cases off by 0.02 to 0.05 eV, or over 10% of a small value.", "search": "Paths were searched with the potential PET-MAD (PET-MAD-S 1.6, learned from r²SCAN without spin), with D3(BJ) added. From 8 choices of reacting atoms it relaxed 80 poses with the bonds half made, tried to climb from 16 of them to saddles, and drove the bonds from 10 other starts, and found 10 paths, repeats included. The choices were of these sorts: with only F drawn to Ga; with F drawn to Ga and Cl to As; with F drawn to Ga and Cl to Ga. One of the lowest paths was then tried in DFT. A lower path, or another reaction altogether, may exist. Any barrier between the gas and the path's start wasn't searched for in DFT. Beside those counts, a second search from 29 new starts, with another learned potential, offered DFT no further path. The lowest product was sought from poses of the whole gas, and then by 198 relaxations in another learned potential, with the fragments set down at random sites or as in like cases' products. DFT relaxed 5 of the forms that those searches gave. The times that are listed leave out those searches' runs on the potentials.", "zero_point_terms": "They are harmonic, from the vibrations of 8 atoms at and around the reacting bonds, with all the others held. DFT's are from central differences of 0.03 Å, which soften the turning of an X–H, so that a free H₂'s or HF's reads up to about 200i cm⁻¹. "}, "known_errors": ["This sort of step hasn't been checked against measurements. Where 17 saddles from the same search were set against experiments, mostly for small molecules on silicon and metals, r²SCAN+rVV10's energy from the gas was off by 0.38 eV on average (70% of their mean size), and too low in 16. These checks, and any counts of repeated searches, are from calculations in our DFT code, another code. The quickest 26 of 28 steps that were searched afresh in both codes had the same sort of outcome, though in one a search found only a part of the path. Their r²SCAN+rVV10 barriers and other energies differed by a mean 0.018 eV (under 2%), and by at most 0.05 eV but for two reaction energies (0.13 and 0.28 eV), whose searches probably found different products. The other 2 weren't compared.", "In a random 44 steps with a whole barrier, a harder search from another seed moved that by a mean 0.04 eV (3%), and lowered no highest saddle by over 0.05 eV, but in two it found only a barrier 0.3 or 0.5 eV (5 or 48%) higher. Of eight with a partial or stray path, it lowered one by 1.05 eV (75% of those barriers' mean). Of 11 with no barrier, it gave a saddle in one. ", "Energies are electronic ones, extrapolated to no smearing, with no zero-point, thermal or entropy terms and no spin–orbit coupling. They hold for this slab and coverage, and the slab's size wasn't varied for this case."], "doubts": ["Some of these results are doubtful; see the notes after them."], "reacting_bonds": {"mechanism_searched": "One Cl–F bond parts. The halves were drawn towards open atoms of the surface, but are free to end anywhere, or to part further.", "site_and_mechanism": "with only F drawn to Ga", "bonds_to_break": ["F63–Cl61"], "pairs_that_the_search_drew_together": ["Ga49–F63"]}, "outcome": "No barrier was found along this path. DFT followed it downhill to the reacted state. It starts 0.14 eV below the reactants apart, with the gas's nearest atom 3.5 Å from one of the surface's. The lowest product found with no other bond of the gas parted is ClF₂ (on 2 Ga) + F (on 1 As). Off the path, one of the potential's adsorbed complexes fell in DFT to Cl (on 1 As) + 3 F (each on 1 Ga), for a lower reaction energy, of -8.07 eV in r²SCAN+rVV10, which includes any change in the surface's own bonds.", "values": [{"quantity": "barrier from the path's start to its end", "definition": "No saddle was found, in r²SCAN+rVV10. The other methods didn't test that.", "eV": {"r²SCAN+rVV10": 0.0}}, {"quantity": "reaction energy", "definition": "The energy of the path's end less that of the reactants apart. It's negative where the step releases energy. The product is the minimum in which this path ends, and may not be the lowest.", "eV": {"r²SCAN+rVV10": -4.11, "HSE06-D3(BJ)": -3.93, "rev-vdW-DF2": -4.0, "RPBE": -3.19}, "agreement": "The slab's 3 methods with dispersion agree on the sign, and span 0.18 eV, or 4% of r²SCAN+rVV10's value. RPBE, without dispersion, has the same sign as r²SCAN+rVV10.", "zero_point_term_to_add_eV": {"r²SCAN+rVV10": -0.01}}, {"quantity": "reaction energy to the lowest product found", "definition": "The energy of the same bond's splitting, to the lowest product of a separate search over sites and conformers, which a learned potential proposed and DFT relaxed. No path to that product was calculated. This case's series take this value. In it Cl61 is bonded to F62 and F64; F63 is bonded to As55.", "eV": {"r²SCAN+rVV10": -5.12, "HSE06-D3(BJ)": -5.04, "rev-vdW-DF2": -4.81, "RPBE": -3.98}, "agreement": "The slab's 3 methods with dispersion agree on the sign, and span 0.31 eV, or 6% of r²SCAN+rVV10's value. RPBE, without dispersion, has the same sign as r²SCAN+rVV10."}], "states": {"about": "All of these are r²SCAN+rVV10's, unless a key names another method. An atom's number is its place in the cell, and a bonded neighbour is any atom within about 1.3 times the sum of the covalent radii, which at a saddle can be a mere contact. Energies count from the surface before the step, with any arriving gas far away. A slab's gap and edges are those of the whole thin slab at its k-points, surface states and underside included, so they aren't the material's own. Those points omit Γ, so they can overstate even the slab's gap, and serve only to compare states. Where a molecule has no bound empty level, its LUMO is a state of its box. The dipole is the whole cell's, and is positive where its positive end is on top. Bader's charges are from VASP's smooth valence density, in basins that critic2 found, and in tests lay up to 0.23 e from those of our DFT code (about 6% of Si's, and 10% of H's). ", "in_order": [{"state": "the surface before the step", "is": "a minimum", "bonded_neighbours_Å": {"Ga49": "As43 2.42, As59 2.42, As55 2.42"}, "bader_charges_e": {"Ga49": 0.65}, "gap_eV": {"r²SCAN+rVV10": 1.69, "HSE06-D3(BJ)": 2.03}, "band_edges_from_the_vacuum_eV": {"r²SCAN+rVV10": {"highest_filled": -5.54, "lowest_empty": -3.86}, "HSE06-D3(BJ)": {"highest_filled": -5.7, "lowest_empty": -3.67}}, "dipole_e_Å": 0.0}, {"state": "the arriving gas", "is": "a molecule of ClF₃", "lengths_Å": {"F63–Cl61": 1.61}, "bonded_neighbours_Å": {"Cl61": "F63 1.61, F62 1.72, F64 1.72", "F63": "Cl61 1.61"}, "bader_charges_e": {"Cl61": 1.3, "F63": -0.36}, "homo_lumo_gap_eV": {"r²SCAN+rVV10": 3.45, "HSE06-D3(BJ)": 5.15}}, {"state": "the path's start", "is": "no minimum, but the point from which DFT's free relaxation began, as the potential's search placed it", "energy_eV": -0.14, "lengths_Å": {"F63–Cl61": 1.63, "Ga49–F63": 3.5}}, {"state": "the path's end", "is": "a minimum", "energy_eV": -4.11, "lengths_Å": {"F63–Cl61": 2.96, "Ga49–F63": 1.81}, "bonded_neighbours_Å": {"Ga49": "F63 1.81, As59 2.45, As55 2.46, As43 2.49", "Cl61": "F64 1.69, As60 2.53", "F63": "Ga49 1.81"}, "bader_charges_e": {"Ga49": 1.04, "Cl61": 0.49, "F63": -0.75, "sum over the atoms from the gas": -1.39}, "gap_eV": {"r²SCAN+rVV10": 0.45, "HSE06-D3(BJ)": 0.8}, "dipole_e_Å": -0.33, "other_bonds_since_the_reactants": "Ga53–F62 and As60–Cl61 formed, and Cl61–F62 parted"}]}, "structures": {"about": "Positions in Å of the reacting groups and the atoms that hold them, with the vacuum along +z. The minima and saddles are r²SCAN+rVV10's. The slab is periodic in its plane, so two bonded atoms may be printed a cell apart.", "the path's start": "As43 3.99 -1.43 12.24; Ga49 3.98 0.39 13.82; Ga53 0.00 0.40 13.81; As55 5.98 1.58 14.49; As59 1.99 1.59 14.49; As60 1.99 -4.05 14.48; Cl61 3.72 -1.09 18.51; F62 2.70 0.28 18.69; F63 4.38 -0.34 17.22; F64 4.80 -2.39 18.22", "the path's end": "As43 4.01 -1.34 12.27; Ga49 4.04 0.19 14.24; Ga53 0.11 0.10 14.12; As55 6.02 1.63 14.49; As59 2.02 1.55 14.55; As60 1.91 -4.33 13.96; Cl61 1.80 -2.76 15.94; F62 0.23 -1.44 15.27; F63 4.19 -1.07 15.52; F64 3.00 -3.70 16.64"}, "notes_on_the_results": {"doubts": ["By the path's end, Cl61–F62 parted too. The search didn't ask for that, and the energies include it."]}, "run_times": ["search for the step's paths with the learned potential PET-MAD and D3(BJ) (64 atoms): 790 s on 16 vCPUs (AMD EPYC).", "starts for a second search with the learned potential PET-MAD and D3(BJ) (64 atoms): 144 s on 8 vCPUs (AMD EPYC).", "searches for saddles and their ends with a learned potential, and not DFT (64 atoms): 141 s on one shared H100.", "r²SCAN+rVV10 relaxation in VASP, with the learned potential PET-MAD choosing the steps, 10 runs (60 to 64 atoms): 454 to 8,865 s each on 32 vCPUs (AMD EPYC, Intel Xeon).", "r²SCAN+rVV10 single point in VASP, after a rough start in RPBE, 11 runs (60 to 64 atoms): 388 to 6,404 s each on 32 vCPUs (AMD EPYC, Intel Xeon).", "r²SCAN+rVV10 relaxation of a molecule in VASP, with the learned potential PET-MAD choosing the steps (4 atoms): 225 s on 8 vCPUs (Intel Xeon).", "r²SCAN+rVV10 single point of a molecule in VASP, after a rough start in RPBE (4 atoms): 160 s on 8 vCPUs (AMD EPYC).", "r²SCAN+rVV10 search for saddles and their ends in VASP, with the learned potential PET-MAD choosing the steps (64 atoms): 5,599 s on 32 vCPUs (AMD EPYC).", "rev-vdW-DF2 single point in VASP, after a rough start in RPBE, 3 runs (60 to 64 atoms): 312 to 1,350 s each on 32 vCPUs (AMD EPYC).", "RPBE single point in VASP, after a rough start in RPBE, 3 runs (60 to 64 atoms): 278 to 1,006 s each on 32 vCPUs (AMD EPYC).", "HSE06-D3(BJ) single point in VASP, after a rough start in RPBE, 3 runs (60 to 64 atoms): 2,346 to 8,886 s each on 32 vCPUs (AMD EPYC, Intel Xeon).", "rev-vdW-DF2 single point of a molecule in VASP, after a rough start in RPBE (4 atoms): 90 s on 8 vCPUs (AMD EPYC).", "RPBE single point of a molecule in VASP, after a rough start in RPBE (4 atoms): 54 s on 8 vCPUs (AMD EPYC).", "HSE06-D3(BJ) single point of a molecule in VASP, after a rough start in RPBE (4 atoms): 32 s on 8 vCPUs (AMD EPYC).", "r²SCAN+rVV10 force constants by finite differences in VASP, 2 runs (60 to 64 atoms): 3,250 to 6,007 s each on 32 vCPUs (AMD EPYC).", "r²SCAN+rVV10 force constants by finite differences in VASP (4 atoms): 661 s on 8 vCPUs (AMD EPYC)."]}